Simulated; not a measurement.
{"formula": "Sb2S3", "space_group": "Pnma", "property": "a dopant's or impurity's charge states, levels and formation energy", "of": {"defect": "C on S's site", "site": ["S", "4c", 0.0497, 0.25, 0.6223]}, "series": ["Guests on S's site in Sb2S3 (Pnma)", "C on S's site in different crystals"], "results": {"r²SCAN+rVV10": {"method": {"name": "r²SCAN+rVV10 supercell at one k-point, searched from several starting structures in PBEsol, corrected for its size, and set against HSE06's band edges, with the energies of the states that are stable or nearly so from a larger supercell of 120 atoms at four k-points", "program": "VASP 6.6.1 for the supercells and the alignment of the band edges, and our DFT code for the host's permittivities, gap in HSE06 and competing phases, with our own scripts for the search, the relaxations and the size correction", "known_error": "As it's run here, against 16 measured levels of s and p elements on a site (12 in Si or Ge), this method was 0.09 eV off on average, or 7% of the gap (34% at worst), where guessing mid-gap is 31% off. That passed our mark. It gave no value for 2 more. The tests of the method as it's run here weren't blind: the calculation, and our rules for which values count, were refined after results on those cases had been seen, though nothing was fitted to them. Formation energies were checked only for 8 interstitial 3d metals in Si, and were 0.43 eV (16%) from measured ones on average, and mostly too low.", "formation_energies": "They are VASP's, all raised by 0.04 eV, which is our DFT code's difference from it on single points at a charge of −2, each with its own elements. That is because VASP's PAW files here are lighter."}, "values": {"host_band_gap_in_HSE06_eV": 1.83, "stable_charges": [6, 2, -2], "further_charges_may_be_stable": true, "transition_levels": [{"charges": "+6/+2", "above_valence_band_eV": 0.71, "below_conduction_band_eV": 1.12}, {"charges": "+2/-2", "above_valence_band_eV": 0.91, "below_conduction_band_eV": 0.92}], "formation_energy_with_fermi_level_at_valence_band_top_eV": {"+6": -1.08, "+5": -0.1, "+4": 0.45, "+3": 1.34, "+2": 1.76, "+1": 3.22, "0": 3.6, "-1": 4.82, "-2": 5.39}, "formation_energy_with_fermi_level_in_mid_gap_eV": 3.56, "growth_for_these_energies": {"favours_the_defect": "most", "chemical_potentials_from_elements_at_0_K_eV": {"C": 0.0, "S": -0.53}, "in_equilibrium_with": ["elemental C", "elemental Sb"]}, "capture_of_a_carrier": {"check_of_the_relaxation_energy": {"method": "r²SCAN+rVV10 in VASP, on its own structures, corrected for each cell's size", "in_the_first_supercell_at_one_k_point_eV": 0.54, "in_120_atoms_with_four_k_points_eV": 0.72}, "charge_before": 5, "captures": "hole", "zero_phonon_line_eV": 0.98, "relaxation_energy_eV": 0.54, "mean_phonon_energy_meV": null, "huang_rhys_factor": null, "classical_barrier_to_nonradiative_capture_eV": 0.09, "emission_peak_if_radiative_eV": 0.45, "emission_width_at_300_K_eV": null}}, "bader_charges": {"method": "Bader's partition of r²SCAN+rVV10's density in our DFT code, on VASP's structures and spins, in units of e. They are usually much smaller than formal charges.", "by_the_cell's_charge": {"+6": {"guest": -1.02, "atom_that_it_replaces": -0.88, "nearest_neighbours": [{"element": "S", "count": 2, "mean_charge": 0.28, "in_the_perfect_crystal": -0.83}]}, "+2": {"guest": -0.77, "atom_that_it_replaces": -0.88, "nearest_neighbours": [{"element": "S", "count": 2, "mean_charge": -0.3}]}, "−2": {"guest": -1.44, "atom_that_it_replaces": -0.88, "nearest_neighbours": [{"element": "Sb", "count": 4, "mean_charge": 1.23, "in_the_perfect_crystal": 1.28}]}}}, "second_code": {"method": "Our DFT code repeated the stable states in r²SCAN+rVV10 as single points on VASP's structures and spins, with its own PAW files and its own energies of the elements. It then searched each for a lower electronic state, with the spin free and the atoms held. The structures, the band edges, any change in a larger supercell and any hydrogen-like estimate are taken from the first calculation, so those aren't checked.", "levels_above_valence_band": {"(+6/+2)": {"VASP_eV": 0.71, "dft_eV": 0.71, "difference_as_percent_of_the_gap": -0.1}, "(+2/−2)": {"VASP_eV": 0.91, "dft_eV": 0.9, "difference_as_percent_of_the_gap": -0.2}}, "formation_energy_from_the_elements_in_mid_gap": {"VASP_eV": 4.05, "dft_eV": 4.09, "difference_as_percent": 0.9}, "search_by_charge": {"+6": "It found no state more than 0.05 eV lower.", "+2": "It found no state more than 0.05 eV lower.", "−2": "It found no state more than 0.05 eV lower."}}}, "HSE06": {"method": {"name": "HSE06 supercell at one k-point, with the atoms relaxed from where r²SCAN+rVV10 left them after a search in PBEsol, and corrected for its size, with r²SCAN+rVV10's changes of energy in a larger supercell of 120 atoms at four k-points", "program": "Our DFT code, after the semilocal runs in VASP 6.6.1, with our own scripts for the search, the relaxations and the size correction", "known_error": "As it's run here, against 18 measured levels of s and p elements on a site (13 in Si or Ge), this method was 0.08 eV off on average, or 9% of the gap (36% at worst), and mostly too high, where guessing mid-gap is 32% off. That passed our mark. The tests of the method as it's run here weren't blind: the calculation, and our rules for which values count, were refined after results on those cases had been seen, though nothing was fitted to them."}, "values": {"host_band_gap_eV": 1.84, "stable_charges": [6, 2, 0, -2], "further_charges_may_be_stable": true, "transition_levels": [{"charges": "+6/+2", "above_valence_band_eV": 0.68, "below_conduction_band_eV": 1.16}, {"charges": "+2/0", "above_valence_band_eV": 0.93, "below_conduction_band_eV": 0.91}, {"charges": "0/-2", "above_valence_band_eV": 0.97, "below_conduction_band_eV": 0.86}]}}, "DD-RSH-CAM": {"method": {"name": "DD-RSH-CAM supercell at one k-point, with the atoms relaxed from where r²SCAN+rVV10 left them after a search in PBEsol, and corrected for its size, with r²SCAN+rVV10's changes of energy in a larger supercell of 120 atoms at four k-points", "program": "Our DFT code, after the semilocal runs in VASP 6.6.1, with our own scripts for the search, the relaxations and the size correction", "known_error": "As it's run here, against 16 measured levels of s and p elements on a site (13 in Si or Ge), this method was 0.10 eV off on average, or 10% of the gap (42% at worst), and mostly too high, where guessing mid-gap is 31% off. That passed our mark. It gave no value for 2 more. The tests of the method as it's run here weren't blind: the calculation, and our rules for which values count, were refined after results on those cases had been seen, though nothing was fitted to them."}, "values": {"host_band_gap_eV": 1.81, "stable_charges": [6, 2, 0, -2], "further_charges_may_be_stable": true, "transition_levels": [{"charges": "+6/+2", "above_valence_band_eV": 0.7, "below_conduction_band_eV": 1.12}, {"charges": "+2/0", "above_valence_band_eV": 0.94, "below_conduction_band_eV": 0.87}, {"charges": "0/-2", "above_valence_band_eV": 0.97, "below_conduction_band_eV": 0.85}]}}}, "formation_energy_from_the_elements_in_mid_gap": {"about": "The guest comes from its element at 0 K, and any atom that it replaces returns to its own, so no compound limits their chemical potentials. The Fermi level is in the middle of HSE06's gap, and each method has its own lowest charge there. The elements have r²SCAN's structures and magnetic orders in each method, but for weak moments and moves worth under 0.05 eV, and any change that r²SCAN found in a larger supercell is added in each. Unless it's noted otherwise, the r²SCAN and rev-vdW-DF2 values are VASP's, shifted by our DFT code's difference from it on single points in r²SCAN. The HSE06 value comes from the same code and supercells as its levels, with no dispersion forces. The rev-vdW-DF2 value comes from single points in VASP on r²SCAN's structures and spins, at each charge within 0.5 eV of the lowest in r²SCAN. HSE06's and rev-vdW-DF2's formation energies haven't been checked against measurements. The charge in mid-gap is −2 in r²SCAN+rVV10, +2 in HSE06, −2 in rev-vdW-DF2.", "r²SCAN+rVV10": {"program": "VASP, shifted towards our DFT code", "charge": -2, "energy_eV": 4.09}, "HSE06": {"program": "our DFT code", "charge": 2, "energy_eV": 3.87, "by_charge_with_fermi_level_at_valence_band_top_eV": {"+6": -0.67, "+2": 2.03, "0": 3.89, "−2": 5.84}}, "rev-vdW-DF2": {"program": "VASP, shifted towards our DFT code", "charge": -2, "energy_eV": 4.08}, "agreement": {"on_the_sign": "they agree", "spread_eV": 0.22, "spread_as_percent_of_the_mean_size": 5}}, "explaining_quantities": {"about": "These are for the first supercell, and the charges that came out stable, except those whose energy is only an estimate. Each functional relaxes from the last one's structure, and stops once it's predicted to gain under 8 meV more (16 in r²SCAN, after its first step), so distances may be a few hundredths of an Å off its own minimum, or still the last one's. One k-point can split bonds that should be equal, by as much as 6% for a soft centre in a narrow gap, and so a splitting of that size doesn't show a real distortion. A guest's move off its site may be false too. Orbitals are Kohn–Sham ones at the supercell's one k-point, which misses the band edges, and count from that functional's own valence-band top with no correction for the cell's charge, so they aren't transition levels. The nearest atoms needn't all be bonded.", "host_band_edges_on_r²SCAN+rVV10's_structure_with_the_mean_potentials_aligned": {"r²SCAN+rVV10": {"valence_band_top_eV": 0.0, "conduction_band_bottom_eV": 1.45}, "HSE06": {"valence_band_top_eV": -0.23, "conduction_band_bottom_eV": 1.6}}, "host_static_permittivity_in_r²SCAN_principal_values": [11.1, 76.5, 126.2], "r²SCAN+rVV10": {"moments_and_shares": "within VASP's atomic spheres", "nearest_atoms_of_the_replaced_atom_Å": {"Sb": [2.47, 2.84, 2.84]}, "by_charge": {"+6": {"nearest_atoms_Å": {"S": [1.63, 1.64], "Sb": [2.36]}, "guest_off_its_site_Å": 2.75, "largest_move_of_a_host_atom_Å": 1.49, "the_cell's_moment_μB": 0, "highest_filled_orbital": {"eV": -0.16, "percent_on_the_guest": 0}, "lowest_empty_orbital": {"eV": 0.76, "percent_on_the_guest": 11}}, "+2": {"nearest_atoms_Å": {"S": [1.78, 1.79], "Sb": [2.23]}, "guest_off_its_site_Å": 2.89, "largest_move_of_a_host_atom_Å": 1.22, "the_cell's_moment_μB": 0, "highest_filled_orbital": {"eV": -0.12, "percent_on_the_guest": 0}, "lowest_empty_orbital": {"eV": 1.56, "percent_on_the_guest": 4}}, "-2": {"nearest_atoms_Å": {"Sb": [2.19, 2.27, 2.31, 2.33]}, "guest_off_its_site_Å": 0.43, "largest_move_of_a_host_atom_Å": 0.83, "the_cell's_moment_μB": 0, "highest_filled_orbital": {"eV": 0.08, "percent_on_the_guest": 7}, "lowest_empty_orbital": {"eV": 1.79, "percent_on_the_guest": 1}}}}, "HSE06": {"moments_and_shares": "Hirshfeld's and Voronoi's, in our DFT code", "nearest_atoms_of_the_replaced_atom_Å": {"Sb": [2.44, 2.82, 2.83]}, "by_charge": {"+6": {"nearest_atoms_Å": {"S": [1.63, 1.63], "Sb": [2.32]}, "guest_off_its_site_Å": 2.68, "largest_move_of_a_host_atom_Å": 1.48, "the_cell's_moment_μB": 0, "highest_filled_orbital": {"eV": -0.2, "percent_on_the_guest": 0}, "lowest_empty_orbital": {"eV": 1.2, "percent_on_the_guest": 10}}, "+2": {"nearest_atoms_Å": {"S": [1.78, 1.8], "Sb": [2.2]}, "guest_off_its_site_Å": 2.9, "largest_move_of_a_host_atom_Å": 1.27, "the_cell's_moment_μB": 0, "highest_filled_orbital": {"eV": -0.17, "percent_on_the_guest": 0}, "lowest_empty_orbital": {"eV": 2.04, "percent_on_the_guest": 2}}, "0": {"nearest_atoms_Å": {"S": [1.81], "Sb": [2.2, 2.23]}, "guest_off_its_site_Å": 1.24, "largest_move_of_a_host_atom_Å": 1.08, "the_cell's_moment_μB": 0, "highest_filled_orbital": {"eV": -0.19, "percent_on_the_guest": 3}, "lowest_empty_orbital": {"eV": 2.13, "percent_on_the_guest": 1}}, "-2": {"nearest_atoms_Å": {"Sb": [2.17, 2.25, 2.28, 2.31]}, "guest_off_its_site_Å": 0.41, "largest_move_of_a_host_atom_Å": 0.85, "the_cell's_moment_μB": 0, "highest_filled_orbital": {"eV": 0.04, "percent_on_the_guest": 8}, "lowest_empty_orbital": {"eV": 2.21, "percent_on_the_guest": 0}}}}, "DD-RSH-CAM": {"moments_and_shares": "Hirshfeld's and Voronoi's, in our DFT code", "nearest_atoms_of_the_replaced_atom_Å": {"Sb": [2.44, 2.82, 2.83]}, "by_charge": {"+6": {"nearest_atoms_Å": {"S": [1.63, 1.63], "Sb": [2.33]}, "guest_off_its_site_Å": 2.69, "largest_move_of_a_host_atom_Å": 1.48, "the_cell's_moment_μB": 0, "highest_filled_orbital": {"eV": -0.21, "percent_on_the_guest": 0}, "lowest_empty_orbital": {"eV": 1.22, "percent_on_the_guest": 10}}, "+2": {"nearest_atoms_Å": {"S": [1.78, 1.79], "Sb": [2.2]}, "guest_off_its_site_Å": 2.9, "largest_move_of_a_host_atom_Å": 1.26, "the_cell's_moment_μB": 0, "highest_filled_orbital": {"eV": -0.18, "percent_on_the_guest": 0}, "lowest_empty_orbital": {"eV": 2.01, "percent_on_the_guest": 2}}, "0": {"nearest_atoms_Å": {"S": [1.8], "Sb": [2.21, 2.24]}, "guest_off_its_site_Å": 1.24, "largest_move_of_a_host_atom_Å": 1.08, "the_cell's_moment_μB": 0, "highest_filled_orbital": {"eV": -0.2, "percent_on_the_guest": 4}, "lowest_empty_orbital": {"eV": 2.1, "percent_on_the_guest": 1}}, "-2": {"nearest_atoms_Å": {"Sb": [2.18, 2.26, 2.28, 2.32]}, "guest_off_its_site_Å": 0.41, "largest_move_of_a_host_atom_Å": 0.85, "the_cell's_moment_μB": 0, "highest_filled_orbital": {"eV": 0.04, "percent_on_the_guest": 8}, "lowest_empty_orbital": {"eV": 2.19, "percent_on_the_guest": 0}}}}}, "structure": {"host": {"relaxed_in": "r²SCAN+rVV10", "relaxed_by": "our DFT code", "cell": {"a": 11.467, "b": 3.841, "c": 11.223}, "sites": [["Sb", "4c", 0.029, 0.25, 0.1735], ["Sb", "4c", 0.3524, 0.25, 0.9652], ["S", "4c", 0.0497, 0.25, 0.6223], ["S", "4c", 0.2047, 0.25, 0.3092], ["S", "4c", 0.3759, 0.25, 0.561]], "starting_structure": "a calculated one from the Materials Project"}, "defect_in_r²SCAN+rVV10": {"supercell_vectors_Å": [[0.0, 0.0, -11.223], [0.0, -11.467, 0.0], [-11.522, 0.0, 0.0]], "the_16_nearest_atoms_from_the_guest_by_charge_Å": {"+6": [["S", -1.52, 0.04, -0.6], ["S", 1.51, 0.01, -0.62], ["Sb", 0.0, -0.32, 2.34], ["S", 1.81, -2.18, 2.06], ["S", -1.81, -2.21, 2.05], ["S", -0.02, 0.84, -3.63], ["S", 1.88, 1.42, 2.93], ["S", -1.88, 1.43, 2.96], ["Sb", 1.84, 2.2, -2.61], ["Sb", -1.87, 2.2, -2.62], ["S", 0.05, -2.95, -2.77], ["Sb", 3.92, 0.41, 1.2], ["Sb", -3.97, 0.39, 1.2], ["Sb", -1.85, -3.9, -0.48], ["Sb", 1.99, -3.91, -0.47], ["Sb", -1.89, 3.75, 1.94]], "+2": [["S", -1.1, -0.4, -1.35], ["S", 0.73, -1.37, 0.9], ["Sb", 1.57, 1.49, -0.55], ["Sb", -0.85, -0.02, 2.14], ["Sb", -3.03, 0.95, -0.53], ["S", 2.94, -0.43, -1.42], ["S", -2.85, -1.21, 1.36], ["S", 0.85, 2.29, -2.82], ["S", 2.69, 1.52, 2.32], ["Sb", 0.72, -3.02, -2.51], ["S", -1.21, -4.14, -0.79], ["S", 0.67, 4.45, 0.01], ["Sb", 3.09, -0.76, 3.22], ["Sb", -1.03, 1.07, -4.3], ["S", -3.07, 2.34, -2.75], ["Sb", 4.77, 0.68, -0.16]], "-2": [["Sb", -0.16, -2.01, 0.87], ["Sb", -1.76, 1.14, 0.87], ["Sb", 1.25, -0.34, -1.91], ["Sb", 1.56, 1.17, 1.28], ["S", -2.09, -0.83, 2.38], ["S", 1.74, -2.6, -0.99], ["S", 1.81, -0.92, 2.58], ["Sb", -2.22, -0.68, -2.57], ["S", -2.08, -2.64, -0.96], ["S", 3.66, 0.23, -0.3], ["S", -0.21, 2.01, 3.09], ["S", -0.24, -1.64, -3.68], ["S", -0.13, 4.02, 0.44], ["S", -4.03, 0.22, -0.31], ["Sb", 3.71, -2.0, 0.71], ["S", 1.76, 3.14, -2.34]]}}}, "notes": {"on all the methods": ["Charges from +6 to −2 were calculated, in a supercell of 60 atoms whose images lie 11.2 Å apart. There, at one mean-value k-point, away from Γ, VASP relaxed 301 defect structures with PBEsol, and then, with r²SCAN+rVV10, the best at each charge that the defect held. A relaxation stops, often at its first step in the second functional, once it is predicted to gain under 4 meV more in the first or 8 meV in the second (16 after its first step), and that gain is counted. One that runs out of steps may have up to 50 meV left. The size correction (after Kumagai and Oba) uses a static permittivity of 11 to 126 by axis. Of the structures in PBEsol, 100 began from random distortions on the reported site, at charges of +6, +5, +4, +3, +2, +1, 0, −1 and −2, and 26 of these came to no usable end. Where PBEsol left other forms near the best there, the lowest few were relaxed in r²SCAN+rVV10 too. Last, 18 in PBEsol began from the best structure of a nearby charge. That stage found no clearly lower state that is counted. Since the first supercell's size can decide between close structures, four more of them, at charges of +6 and +4, were relaxed in r²SCAN+rVV10 in a larger one too. No clearly lower state came of that. Each of three sites of S had its own search through the charges. The numbers here are for the site S1, on which the defect costs least in r²SCAN+rVV10, to within 0.05 eV, at a charge of 0.", "The levels on the other sites are only for information, and are from r²SCAN+rVV10's energies in the first supercell, counted from HSE06's valence-band top. On S3 it costs as much in mid-gap, and has (+6/+2) at 0.84 eV; (+2/−2) at 0.95 eV. On S2 it costs 0.11 eV more in mid-gap, and has (+6/−2) at 0.93 eV.", "At a charge of +2 and +6 it has moved so far that it is really an interstitial beside a vacancy.", "Only the nearest neighbours are listed, so longer bonds may be left out.", "An element's sites are numbered in the order in which the structure lists them.", "Every value leaves out spin–orbit coupling, which in r²SCAN+rVV10 narrows the host's gap by 0.06 eV (4%).", "The host was relaxed with its symmetry kept. On a coarser k-mesh that both codes took, VASP's gap with the supercell's PAW files differs from our DFT code's in HSE06 by −0.042 eV (−2.3%), and in DD-RSH-CAM by −0.082 eV (−4.5%). The conduction-band bottom is set by our DFT code's gap, so depths below it from VASP's cells would change by as much against VASP's own.", "DD-RSH-CAM's share of exact exchange comes from the electronic permittivity in r²SCAN, and wasn't made self-consistent. Fitted to the screening in the random-phase approximation on r²SCAN's bands, its inverse range is 1.24 Å⁻¹.", "The search can still miss a lower structure. In 91 settled defects of a random sample, twelve further random starting structures at each charge that they held lowered the least energy at some Fermi level by over 0.1 eV in 11, in r²SCAN's first supercell. The median of those falls was 0.4 eV (17% of the gap), and the largest 1.9 eV. Counting unstable charges too, 27 of 424 states fell by over 0.1 eV. This record's values include no such further random structures.", "To scale any error here, 0.1 eV is 5.5% of this crystal's gap in HSE06. The tests and other runs of ours that the methods' notes cite mostly used earlier builds of the programs."], "on r²SCAN+rVV10": ["Aligned by the mean electrostatic potential, HSE06's valence-band top lies 0.23 eV below r²SCAN+rVV10's, and its conduction-band bottom 0.15 eV above r²SCAN+rVV10's, whose gap is 1.45 eV with the supercell's settings. Unless it is said below, a deep level stays put while those edges move, so its depth changes by that edge's shift.", "With r²SCAN+rVV10, VASP also relaxed the states that are stable or nearly so in a larger supercell, of 120 atoms whose images lie 16.0 Å apart, and corrected them likewise. That changed their energies by +0.45 eV at +6, +0.47 eV at +5, +0.32 eV at +4, +0.16 eV at +3, −0.04 eV at +2, +0.08 eV at +1, +0.04 eV at 0, +0.03 eV at −1 and −0.02 eV at −2. In that cell they and the perfect crystal were last relaxed with four k-points in place of one, which by itself changed their energies by up to 0.01 eV. The results include those changes, while the structures and the relaxation that follows a capture are the first cell's. Any other charge takes the change of the nearest one that was repeated. Counting from the valence-band top, the first cell alone gave (+6/+4) at 0.83 eV; (+4/+2) at 0.83 eV; (+2/0) at 0.88 eV; (0/−2) at 0.92 eV. A still larger cell might move (+6/+2) by up to as much again, either way.", "The level (+6/+2) takes more than one electron at once (negative U), and there the charge +5 lies 0.27 eV higher, +4 lies 0.11 eV higher and +3 lies 0.29 eV higher. The level (+2/−2) takes more than one electron at once (negative U), and there the charge +1 lies 0.56 eV higher, 0 lies 0.03 eV higher and −1 lies 0.34 eV higher.", "At a charge of −2, it has 4 Sb at 2.19 to 2.33 Å, where S had 3 Sb at 2.47 to 2.84 Å, and lies 0.4 Å off the site, and 2 Sb atoms have moved 0.8 Å towards the defect's site. At a charge of +2, it has 2 S at 1.79 Å and 1 Sb at 2.30 Å, where S had 3 Sb at 2.47 to 2.84 Å (of which 2 Sb are now 5.05 to 5.82 Å away), and lies 2.9 Å off the site, and 2 Sb atoms have moved 1.2 Å off their sites. At a charge of +6, it has 2 S at 1.64 Å and 1 Sb at 2.36 Å, where S had 3 Sb at 2.47 to 2.84 Å (of which 2 Sb are now 4.63 Å away), and lies 2.8 Å off the site, and one Sb atom has moved 1.5 Å away from the defect's site.", "At a charge of 0 it or the atoms near it can rearrange, but the best such structure that was found misses being stable by 0.03 eV where it comes nearest: it has 1 S at 1.82 Å and 2 Sb at 2.21 to 2.25 Å, where S had 3 Sb at 2.47 to 2.84 Å (of which 1 Sb is now 4.03 Å away), and lies 1.2 Å off the site, and 2 Sb atoms have moved 1.0 to 1.1 Å towards the defect's site.", "At a charge of +5 the defect can capture a hole from the valence-band top, which frees 0.98 eV. The atoms then move, by 3.6 amu^½ Å in mass-weighted distance, and give 0.54 eV to phonons, so the emission peaks at 0.45 eV. Of that relaxation, 0.28 eV is the correction for the cell's size, mostly for the ions' polarisation beyond it. The motion and its forces are only those within the cell. The two states' parabolas cross 0.09 eV up, which is the classical barrier to capture without light. Any error in HSE06's gap passes into these energies. This capture is at the level (+6/+5), 0.98 eV above the valence-band top and 0.84 eV below the conduction-band bottom. That isn't among the levels above, since the state at a charge of +5 misses being stable by 0.27 eV where it comes nearest. In that state, with one unpaired electron and 55% of the atoms' spin on one Sb, one C and three S, it has 2 S at 1.66 Å and 1 Sb at 2.30 Å, where S had 3 Sb at 2.47 to 2.84 Å (of which 2 Sb are now 4.74 Å away), and lies 2.8 Å off the site, and one Sb atom has moved 1.4 Å away from the defect's site. With the atoms held, the captured hole's level lies near its band as the supercell's own run has that, which needn't be at the edge from which these energies count. So it may be mixed with that band's states, which would weaken the forces, and the phonons' energy, the Huang–Rhys factor and any emission's width aren't settled. In our tests of an earlier version of this method in GaN, emission peaks were 0.15 to 0.9 eV too low, or 4 to 26% of its gap.", "At a charge of +6 at least one starting structure didn't settle, or moved atoms too far out for this cell, and is left out. At a charge of +6 the correction for the cell's size is −0.8 eV. It takes the charge as a point, and hasn't been tested here at so high a charge, so what rests on that state is less sure than usual.", "With the Fermi level less than 0.18 eV above the valence-band top its energy is below zero, so it would form until it had pushed the Fermi level back.", "The chemical potentials rest on energies at 0 K in r²SCAN+rVV10, by our DFT code, of the elements, the host and any competing phases, each relaxed within its symmetry and searched for lower magnetic states in small cells. Those phases were picked from lists of known and predicted crystals by earlier calculations and learned potentials' estimates, so one may have been missed. Unmeasured cells that seem to be only the host with a little of the guest weren't counted."], "on HSE06": ["Our DFT code then relaxed the perfect cell and ten of the defect's structures in HSE06, on the same lattice but without dispersion forces. The perfect cell's atoms moved by up to 0.03 Å, which gained 0.14 eV, and the defect's structures were given the same moves beforehand. The valence-band top and the gap of 1.84 eV are HSE06's by our DFT code for the crystal's own cell, whose atoms were relaxed likewise, but on a k-mesh and with its symmetry kept. That widened the gap by 0.01 eV.", "At each structure's end our DFT code searched for a lower electronic state, with the net spin free. The atoms were held in that search, so it can miss a state that is lower only once they have moved. For the states that count it found none more than 0.03 eV lower.", "With r²SCAN+rVV10, VASP also relaxed the states that are stable or nearly so in a larger supercell, of 120 atoms whose images lie 16.0 Å apart, and corrected them likewise. That changed their energies by +0.45 eV at +6, +0.47 eV at +5, +0.32 eV at +4, +0.16 eV at +3, −0.04 eV at +2, +0.08 eV at +1, +0.04 eV at 0, +0.03 eV at −1 and −0.02 eV at −2. In that cell they and the perfect crystal were last relaxed with four k-points in place of one, which by itself changed their energies by up to 0.01 eV. HSE06 wasn't run in that cell, and its energies at those charges are given the same changes. A still larger cell might move a level by up to as much again, either way. Any other charge takes the change of the nearest one that was repeated.", "As the Fermi level rises through the gap, the defect's charge goes from +6 to +2, then 0, then −2. (+6/+2) lies 0.68 eV above the valence-band top and 1.16 eV below the conduction-band bottom. It takes more than one electron at once (negative U), and there the charge +5 lies 0.34 eV higher, +4 lies 0.09 eV higher and +3 lies 0.39 eV higher. (+2/0) lies 0.93 eV above the valence-band top and 0.91 eV below the conduction-band bottom. It takes more than one electron at once (negative U), and there the charge +1 lies 0.71 eV higher. (0/−2) lies 0.97 eV above the valence-band top and 0.86 eV below the conduction-band bottom. It takes more than one electron at once (negative U), and there the charge −1 lies 0.48 eV higher.", "Counting from the valence-band top, the study from r²SCAN+rVV10's energies, in HSE06's gap of 1.83 eV on r²SCAN's structure, has (+6/+2) at 0.71 eV; (+2/−2) at 0.91 eV.", "At a charge of −2, it has 4 Sb at 2.17 to 2.31 Å, where S had 3 Sb at 2.43 to 2.83 Å, and lies 0.4 Å off the site, and 2 Sb atoms have moved 0.8 to 0.9 Å towards the defect's site. At a charge of 0, it has 1 S at 1.81 Å and 2 Sb at 2.20 to 2.23 Å, where S had 3 Sb at 2.43 to 2.83 Å (of which 1 Sb is now 4.04 Å away), and lies 1.2 Å off the site, and 2 Sb atoms have moved 1.0 to 1.1 Å towards the defect's site. At a charge of +2, it has 2 S at 1.79 Å and 1 Sb at 2.27 Å, where S had 3 Sb at 2.43 to 2.83 Å (of which 2 Sb are now 5.07 to 5.82 Å away), and lies 2.9 Å off the site, and 2 Sb atoms have moved 1.2 to 1.3 Å off their sites. At a charge of +6, it has 2 S at 1.63 Å and 1 Sb at 2.32 Å, where S had 3 Sb at 2.43 to 2.83 Å (of which 2 Sb are now 4.54 Å away), and lies 2.7 Å off the site, and one Sb atom has moved 1.5 Å away from the defect's site.", "The defect's own relaxation in HSE06 gained 0.08 eV at +6, 0.06 eV at +5, 0.07 eV at +4, 0.04 eV at +3, 0.07 eV at +2, 0.05 eV at +1, 0.06 eV at 0, 0.02 eV at −1 and 0.03 eV at −2.", "The following capture's numbers are only for information, and aren't settled, since one of its two states isn't counted as stable. At a charge of +5 the defect can capture a hole from the valence-band top, which frees 1.02 eV. The atoms then move, by 4.1 amu^½ Å in mass-weighted distance, and give 0.63 eV to phonons, so the emission peaks at 0.39 eV. Of that relaxation, 0.30 eV is the correction for the cell's size, mostly for the ions' polarisation beyond it. The motion and its forces are only those within the cell. By the forces that set off that motion, the phonons' mean energy is 29 meV, and so the Huang–Rhys factor is 21. That makes the band 0.32 eV wide at half its height in the cold, and 0.45 eV at 300 K. The two states' parabolas cross 0.06 eV up, which is the classical barrier to capture without light. Any error in HSE06's gap passes into these energies. This capture is at the level (+6/+5), 1.02 eV above the valence-band top and 0.82 eV below the conduction-band bottom. That isn't among the levels above, since the state at a charge of +5 misses being stable by 0.34 eV where it comes nearest. In that state, with one unpaired electron and 50% of the atoms' spin on one Sb, three S and one C, it has 2 S at 1.65 Å and 1 Sb at 2.28 Å, where S had 3 Sb at 2.43 to 2.83 Å (of which 2 Sb are now 4.68 Å away), and lies 2.7 Å off the site, and one Sb atom has moved 1.4 Å away from the defect's site.", "At a charge of +6 at least one starting structure didn't settle, or moved atoms too far out for this cell, and is left out. At a charge of +6 the correction for the cell's size is −0.2 eV. It takes the charge as a point, and hasn't been tested here at so high a charge, so what rests on that state is less sure than usual."], "on DD-RSH-CAM": ["Our DFT code then relaxed the perfect cell and ten of the defect's structures in DD-RSH-CAM, on the same lattice but without dispersion forces. The perfect cell's atoms moved by up to 0.03 Å, which gained 0.10 eV, and the defect's structures were given the same moves beforehand. The valence-band top and the gap of 1.81 eV are DD-RSH-CAM's by our DFT code for the crystal's own cell, whose atoms were relaxed likewise, but on a k-mesh and with its symmetry kept. That widened the gap by 0.01 eV. DD-RSH-CAM's share of exact exchange falls from 100% at short range to 9% at long range, which is the inverse of the crystal's electronic permittivity, and is half way between at 0.4 Å.", "At each structure's end our DFT code searched for a lower electronic state, with the net spin free. The atoms were held in that search, so it can miss a state that is lower only once they have moved. For the states that count it found none more than 0.03 eV lower.", "With r²SCAN+rVV10, VASP also relaxed the states that are stable or nearly so in a larger supercell, of 120 atoms whose images lie 16.0 Å apart, and corrected them likewise. That changed their energies by +0.45 eV at +6, +0.47 eV at +5, +0.32 eV at +4, +0.16 eV at +3, −0.04 eV at +2, +0.08 eV at +1, +0.04 eV at 0, +0.03 eV at −1 and −0.02 eV at −2. In that cell they and the perfect crystal were last relaxed with four k-points in place of one, which by itself changed their energies by up to 0.01 eV. DD-RSH-CAM wasn't run in that cell, and its energies at those charges are given the same changes. A still larger cell might move a level by up to as much again, either way. Any other charge takes the change of the nearest one that was repeated.", "As the Fermi level rises through the gap, the defect's charge goes from +6 to +2, then 0, then −2. (+6/+2) lies 0.70 eV above the valence-band top and 1.12 eV below the conduction-band bottom. It takes more than one electron at once (negative U), and there the charge +5 lies 0.31 eV higher, +4 lies 0.06 eV higher and +3 lies 0.33 eV higher. (+2/0) lies 0.94 eV above the valence-band top and 0.87 eV below the conduction-band bottom. It takes more than one electron at once (negative U), and there the charge +1 lies 0.65 eV higher. (0/−2) lies 0.97 eV above the valence-band top and 0.85 eV below the conduction-band bottom. It takes more than one electron at once (negative U), and there the charge −1 lies 0.43 eV higher.", "Counting from the valence-band top, the study from r²SCAN+rVV10's energies, in HSE06's gap of 1.8 eV, has (+6/+2) at 0.71 eV; (+2/−2) at 0.91 eV. That puts (+6/+2) 1.12 eV and (+2/−2) 0.92 eV below HSE06's conduction-band bottom.", "At a charge of −2, it has 4 Sb at 2.18 to 2.32 Å, where S had 3 Sb at 2.44 to 2.83 Å, and lies 0.4 Å off the site, and 2 Sb atoms have moved 0.8 Å towards the defect's site. At a charge of 0, it has 1 S at 1.80 Å and 2 Sb at 2.21 to 2.24 Å, where S had 3 Sb at 2.44 to 2.83 Å (of which 1 Sb is now 4.04 Å away), and lies 1.2 Å off the site, and 2 Sb atoms have moved 1.0 to 1.1 Å towards the defect's site. At a charge of +2, it has 2 S at 1.78 Å and 1 Sb at 2.28 Å, where S had 3 Sb at 2.44 to 2.83 Å (of which 2 Sb are now 5.07 to 5.82 Å away), and lies 2.9 Å off the site, and 2 Sb atoms have moved 1.2 to 1.3 Å off their sites. At a charge of +6, it has 2 S at 1.63 Å and 1 Sb at 2.33 Å, where S had 3 Sb at 2.44 to 2.83 Å (of which 2 Sb are now 4.56 Å away), and lies 2.7 Å off the site, and one Sb atom has moved 1.5 Å away from the defect's site.", "The defect's own relaxation in DD-RSH-CAM gained 0.06 eV at +6, 0.05 eV at +5, 0.06 eV at +4, 0.04 eV at +3, 0.05 eV at +2, 0.04 eV at +1, 0.04 eV at 0, 0.01 eV at −1 and 0.02 eV at −2.", "The following capture's numbers are only for information, and aren't settled, since one of its two states isn't counted as stable. At a charge of +5 the defect can capture a hole from the valence-band top, which frees 1.01 eV. The atoms then move, by 3.9 amu^½ Å in mass-weighted distance, and give 0.61 eV to phonons, so the emission peaks at 0.40 eV. Of that relaxation, 0.30 eV is the correction for the cell's size, mostly for the ions' polarisation beyond it. The motion and its forces are only those within the cell. By the forces that set off that motion, the phonons' mean energy is 30 meV, and so the Huang–Rhys factor is 20. That makes the band 0.32 eV wide at half its height in the cold, and 0.44 eV at 300 K. The two states' parabolas cross 0.07 eV up, which is the classical barrier to capture without light. Any error in DD-RSH-CAM's gap passes into these energies. This capture is at the level (+6/+5), 1.01 eV above the valence-band top and 0.80 eV below the conduction-band bottom. That isn't among the levels above, since the state at a charge of +5 misses being stable by 0.31 eV where it comes nearest. In that state, with one unpaired electron and 50% of the atoms' spin on one Sb, three S and one C, it has 2 S at 1.65 Å and 1 Sb at 2.29 Å, where S had 3 Sb at 2.44 to 2.83 Å (of which 2 Sb are now 4.68 Å away), and lies 2.7 Å off the site, and one Sb atom has moved 1.4 Å away from the defect's site.", "At a charge of +6 at least one starting structure didn't settle, or moved atoms too far out for this cell, and is left out. At a charge of +6 the correction for the cell's size is −0.2 eV. It takes the charge as a point, and hasn't been tested here at so high a charge, so what rests on that state is less sure than usual."]}, "run_times": ["HSE06 single point, with a search for lower states, in our DFT code, 2 runs (60 atoms): 112 to 825 s each on 8 vCPUs (AMD EPYC, Intel Xeon).", "HSE06 relaxation, with a search for lower states, in our DFT code, 11 runs (60 atoms): 295 to 1,422 s each on 8 vCPUs (AMD EPYC, Intel Xeon).", "HSE06 band edges of the host in our DFT code, 2 runs (20 atoms): 37 to 92 s each on 16 vCPUs (AMD EPYC, Intel Xeon).", "HSE06 relaxation of the host's own cell in our DFT code (20 atoms): 162 s on 8 vCPUs (Intel Xeon).", "DD-RSH-CAM single point, with a search for lower states, in our DFT code, 2 runs (60 atoms): 340 to 1,195 s each on 8 vCPUs (Intel Xeon).", "DD-RSH-CAM relaxation, with a search for lower states, in our DFT code, 11 runs (60 atoms): 407 to 2,619 s each on 8 vCPUs (AMD EPYC, Intel Xeon).", "DD-RSH-CAM band edges of the host in our DFT code, 2 runs (20 atoms): 164 to 165 s each on 16 vCPUs (Intel Xeon).", "DD-RSH-CAM relaxation of the host's own cell in our DFT code (20 atoms): 129 s on 8 vCPUs (AMD EPYC).", "HSE06 single point of a reference in our DFT code, 2 runs (4 to 32 atoms): 16 to 67 s each on 8 vCPUs (AMD EPYC).", "r²SCAN+rVV10 single point, with a search for lower states, in our DFT code, 4 runs (60 atoms): 52 to 155 s each on 8 vCPUs (AMD EPYC, Intel Xeon).", "r²SCAN+rVV10 single point of a reference in our DFT code, 2 runs (4 to 32 atoms): 4 to 6 s each on 8 vCPUs (AMD EPYC)."]}